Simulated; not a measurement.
{"formula": "Ag2WO4", "space_group": "Pnnm", "property": "the optical frequencies, with the atoms that move in each", "method": {"name": "lattice dynamics at Γ, starting from the crystal as relaxed in BLYP", "program": "our DFT code", "run_in": "BLYP", "as_run": ["Our DFT code calculated the vibrations at Γ by perturbation theory in BLYP, for the relaxed crystal."], "in_general": "The harmonic frequencies at the zone centre of the primitive cell are calculated in the ground state's own method and magnetic order, for a metal or an insulator. They leave out the longitudinal shift, anharmonicity and the rest of the zone, so they can't show that a crystal is stable. Against 15 or more crystals' measurements, r²SCAN's and HSE06's highest frequency was typically 2 or 3% off, more if soft. Our DFT code gives the force constants, or VASP the forces on displaced atoms, from which our own scripts take them. The scripts impose the crystal's symmetry and the acoustic sum rule, and find the modes.", "caveats": ["An imaginary frequency means that in BLYP the crystal would distort along that vibration."]}, "notes": ["Our DFT code calculated the vibrations at Γ by perturbation theory in BLYP, for the relaxed crystal."], "caution": "Some of these results are doubtful; see the notes after them.", "values": {"lowest_optical_vibration_at_Γ_in_cm⁻¹": -22, "highest_vibration_at_Γ_without_the_longitudinal_shift_in_cm⁻¹": 845}, "structure": {"cell": {"a": 6.108, "b": 10.44, "c": 13.623}, "sites": [["Ag", "2a", 0, 0, 0], ["Ag", "2c", 0, 0.5, 0], ["Ag", "4e", 0, 0, 0.2993], ["Ag", "8h", 0.0085, 0.2415, 0.1481], ["W", "4f", 0, 0.5, 0.3651], ["W", "4g", 0.4859, 0.7297, 0], ["O", "4g", 0.2854, 0.38, 0], ["O", "4g", 0.3389, 0.9143, 0], ["O", "8h", 0.1674, 0.6516, 0.3973], ["O", "8h", 0.1804, 0.1726, 0.3975], ["O", "8h", 0.196, 0.4291, 0.2832]], "relaxed_in": "BLYP", "starting_structure": "a calculated one from the Materials Project"}, "notes_on_the_results": {"notes": ["Optical vibrations at Γ in cm⁻¹, each with the element that has the largest share of its kinetic energy: 22i (57% Ag), 17i (75% Ag), 10i (64% Ag), 6i (77% Ag), 5i (70% Ag), 11 (74% Ag), 19 (83% Ag), 27 (83% Ag), 28 (79% Ag), 29 (56% Ag), 31 (65% Ag), 32 (98% Ag), 33 (87% Ag), 35 (97% Ag), 36 (90% Ag), 38 (89% Ag), 38 (42% Ag), 41 (98% Ag), 41 (86% Ag), 42 (97% Ag), 45 (99% Ag), 47 (94% Ag), 47 (90% Ag), 48 (64% Ag), 48 (92% Ag), 48 (99% Ag), 48 (52% Ag), 50 (91% Ag), 52 (66% Ag), 53 (64% Ag), 53 (69% Ag), 54 (86% Ag), 59 (96% Ag), 60 (49% Ag), 60 (86% Ag), 60 (62% Ag), 61 (45% Ag), 64 (77% Ag), 67 (80% Ag), 67 (77% Ag), 67 (89% Ag), 69 (51% W), 73 (49% O), 76 (95% Ag), 83 (49% O), 90 (79% Ag), 91 (79% Ag), 96 (67% W), 96 (75% W), 100 (73% Ag), 102 (62% Ag), 102 (73% Ag), 105 (62% Ag), 106 (46% O), 108 (61% W), 110 (58% Ag), 110 (64% W), 111 (56% Ag), 114 (40% Ag), 130 (56% Ag), 130 (52% Ag), 144 (49% Ag), 145 (50% Ag), 149 (95% O), 153 (34% Ag), 153 (96% O), 156 (43% Ag), 160 (55% O), 161 (70% O), 168 (73% W), 168 (74% W), 169 (75% O), 173 (72% O), 175 (39% Ag), 179 (43% W), 184 (57% O), 185 (51% W), 193 (87% O), 193 (76% O), 193 (88% O), 199 (76% O), 199 (82% O), 204 (46% W), 204 (41% W), 205 (87% O), 206 (52% O), 211 (81% O), 227 (94% O), 229 (97% O), 237 (97% O), 246 (94% O), 250 (82% O), 250 (84% O), 289 (96% O), 290 (97% O), 290 (82% O), 291 (95% O), 291 (95% O), 295 (95% O), 297 (85% O), 298 (97% O), 304 (88% O), 305 (88% O), 307 (87% O), 308 (91% O), 311 (89% O), 311 (91% O), 314 (95% O), 316 (94% O), 321 (88% O), 338 (92% O), 342 (91% O), 343 (91% O), 344 (91% O), 349 (92% O), 350 (93% O), 352 (99% O), 357 (93% O), 357 (98% O), 361 (95% O), 361 (94% O), 362 (94% O), 371 (94% O), 373 (99% O), 377 (97% O), 403 (96% O), 404 (96% O), 434 (99% O), 435 (99% O), 443 (100% O), 446 (99% O), 462 (99% O), 463 (99% O), 525 (95% O), 529 (95% O), 534 (97% O), 545 (97% O), 555 (94% O), 556 (94% O), 596 (96% O), 600 (95% O), 627 (96% O), 631 (95% O), 633 (95% O), 657 (96% O), 692 (91% O), 697 (91% O), 703 (92% O), 728 (91% O), 731 (92% O), 732 (92% O), 734 (92% O), 737 (92% O), 748 (91% O), 756 (90% O), 758 (91% O), 761 (90% O), 824 (97% O), 825 (98% O), 830 (97% O), 834 (97% O), 841 (97% O), 841 (97% O), 845 (96% O), 845 (96% O). In a polar crystal these are the transverse frequencies.", "An imaginary frequency means that in BLYP the crystal would distort along that vibration. Moving the atoms along the vibration at 22i cm⁻¹ would lower the space group to P2_1/c.", "By site, the lowest vibration's kinetic energy is 50% Ag3, 18% O5 and 10% W2.", "With an imaginary vibration, no element's frequency in step with its copies is given, nor the root mean square of all."]}, "run_times": {"this_calculation": ["Our DFT code, BLYP DFPT Γ-point phonons with their ground state (56 atoms, 24 k-points): 14 min on 16 vCPUs (Intel Xeon)."]}}